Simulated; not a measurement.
{"formula": "Y4Sb3S", "space_group": "Cmmm", "property": "electric field gradients and quadrupole couplings", "method": {"name": "r²SCAN+rVV10", "program": "dft", "known_error": "In our tests on 74 crystals, 83 quadrupole couplings of various elements lay typically 10% from the measured ones, and within 25% four times in five, though small ones can be far off."}, "notes": ["The gradients are for atoms at rest. Vzz is the tensor's principal value of largest size. A coupling is the size of eQVzz/h, for the isotope's tabulated quadrupole moment Q (Stone, IAEA, INDC(NDS)-0833, 2021). A site's number counts its element's sites in the structure's order.", "Spin–orbit coupling is left out, which can move the gradients at and beside Sb. In our tests it moved some heavy elements' by next to nothing, and Bi's in Bi₂Se₃ by over half."], "caution": "Some of these results are doubtful; see the notes after them.", "values": {"sites": {"Y1": {"Vzz_1e21_V_per_m2": -4.08, "asymmetry": 0.14}, "Y2": {"Vzz_1e21_V_per_m2": 4.0, "asymmetry": 0.04}, "Sb1": {"Vzz_1e21_V_per_m2": 1.24, "asymmetry": 0.55, "Vzz_axis": "along a", "isotope": "121Sb", "quadrupole_coupling_size_MHz": 16.3, "highest_NQR_line_MHz": 4.65}, "Sb2": {"Vzz_1e21_V_per_m2": 2.59, "asymmetry": 0.52, "Vzz_axis": "at 39° to its shortest bond (to Y)", "isotope": "121Sb", "quadrupole_coupling_size_MHz": 34.0, "highest_NQR_line_MHz": 9.74}, "S": {"Vzz_1e21_V_per_m2": 1.25, "asymmetry": 0.09, "isotope": "33S", "quadrupole_coupling_size_MHz": 2.09, "highest_NQR_line_MHz": 1.05}}}, "structure": {"cell": {"a": 8.532, "b": 12.066, "c": 4.265}, "sites": [["Y", "4g", 0.2403, 0, 0], ["Y", "4j", 0, 0.2441, 0.5], ["Sb", "2c", 0.5, 0, 0.5], ["Sb", "4e", 0.25, 0.25, 0], ["S", "2d", 0, 0, 0.5]], "relaxed_in": "r²SCAN+rVV10", "starting_structure": "a calculated one from the Alexandria database"}, "ground_state": {"method": "r²SCAN+rVV10", "program": "dft", "energy_above_hull_meV_per_atom": 38, "magnetic_order": "none"}, "notes_on_the_results": {"notes": ["By Löwdin's projections, Sb1's p orbital along the axis of Vzz holds 1.34 electrons, and the two across it 1.33 each on average; Sb2's p orbital along the axis of Vzz holds 1.33 electrons, and the two across it 1.33 each on average. These counts move charge from anions to cations, so they compare only between sites with like neighbours, and to about 0.03 electron. In our tests an imbalance of under 0.2 electron followed the gradient poorly.", "At Y1, Y2 and S, a coarser mesh of k-points may change the gradient by up to a quarter, or by 0.04 × 10²¹ V/m² where it is small."]}, "run_times": {"this_property": ["r²SCAN+rVV10 single point with electric field gradients, 2 runs (8 atoms): 14 s (864 k-points) and 20 s (1,920 k-points) on 16 vCPUs (AMD EPYC).", "r²SCAN+rVV10 single point (8 atoms, 384 k-points): 18 s on 4 vCPUs (AMD EPYC).", "Together these used 10 vCPU-minutes."]}}